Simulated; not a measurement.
{"formula": "Ca3Ga2N4", "space_group": "C2/m", "property": "electric field gradients and quadrupole couplings", "method": {"name": "r²SCAN", "program": "dft", "known_error": "In our tests on 74 crystals, 83 quadrupole couplings of various elements lay typically 10% from the measured ones, and within 25% four times in five, though small ones can be far off."}, "notes": ["The gradients are for atoms at rest. Vzz is the tensor's principal value of largest size. A coupling is the size of eQVzz/h, for the isotope's tabulated quadrupole moment Q (Stone, IAEA, INDC(NDS)-0833, 2021). A site's number counts its element's sites in the structure's order.", "The remaining notes are on the crystal's structure and ground state.", "The gap in r²SCAN is typically 20 to 30% too narrow, by our tests."], "caution": "The crystal's structure or ground state is in some doubt; see the notes after the results.", "values": {"sites": {"Ca1": {"Vzz_1e21_V_per_m2": 2.57, "asymmetry": 0.79, "isotope": "43Ca", "quadrupole_coupling_size_MHz": 2.54, "highest_NQR_line_MHz": 0.507}, "Ca2": {"Vzz_1e21_V_per_m2": 5.64, "asymmetry": 0.08, "isotope": "43Ca", "quadrupole_coupling_size_MHz": 5.56, "highest_NQR_line_MHz": 1.19}, "Ga": {"Vzz_1e21_V_per_m2": -12.1, "asymmetry": 0.01, "Vzz_axis": "at 16° to its shortest bond (to N)", "isotope": "69Ga", "quadrupole_coupling_size_MHz": 50.1, "highest_NQR_line_MHz": 25.1}, "N1": {"Vzz_1e21_V_per_m2": -2.23, "asymmetry": 0.29, "isotope": "14N", "quadrupole_coupling_size_MHz": 1.1, "highest_NQR_line_MHz": 0.907}, "N2": {"Vzz_1e21_V_per_m2": 4.74, "asymmetry": 0.34, "isotope": "14N", "quadrupole_coupling_size_MHz": 2.34, "highest_NQR_line_MHz": 1.96}}}, "structure": {"cell": {"a": 11.468, "b": 3.413, "c": 8.665, "beta": 130.07}, "sites": [["Ca", "2a", 0, 0, 0], ["Ca", "4i", 0.1781, 0, 0.7915], ["Ga", "4i", 0.3649, 0, 0.6429], ["N", "4i", 0.2401, 0, 0.3488], ["N", "4i", 0.4246, 0, 0.1304]], "relaxed_in": "r²SCAN", "starting_structure": "a calculated one from the Alexandria database"}, "ground_state": {"method": "r²SCAN", "program": "dft", "energy_above_hull_meV_per_atom": 15, "magnetic_order": "none"}, "notes_on_the_results": {"notes": ["By Löwdin's projections, Ga's p orbital along the axis of Vzz holds 0.55 electrons, and the two across it 0.51 each on average. These counts move charge from anions to cations, so they compare only between sites with like neighbours, and to about 0.03 electron. In our tests an imbalance of under 0.2 electron followed the gradient poorly.", "The remaining notes are on the crystal's structure and ground state.", "The crystal lies 15 meV per atom above another structure of this formula, a measured one (COD 4323350) in space group C2/c."]}, "run_times": {"this_property": ["r²SCAN single point with electric field gradients (9 atoms, 375 k-points): 15 s on 4 vCPUs (AMD EPYC).", "r²SCAN single point (9 atoms, 375 k-points): 18 s on 4 vCPUs (AMD EPYC).", "Together these used 2.2 vCPU-minutes."]}}